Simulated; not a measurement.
{"formula": "Ba2Zr3O8", "space_group": "C2/m", "property": "Seebeck coefficient against doping and temperature", "of": {"carriers": "holes"}, "method": {"name": "Boltzmann equation at a constant relaxation time, on HSE06's bands with spin–orbit coupling, as our own script fitted them to its levels and r²SCAN's", "program": "The DFT code and BoltzTraP2 26.3.1", "known_error": "In our only tests with gaps over 1 eV in r²SCAN, on three oxides and TiCoSb, whose gaps reach 2.2 eV, it fell short of all 14 measured coefficients, typically by a third."}, "notes": ["BoltzTraP2 interpolated the bands from 287 k-points that symmetry leaves distinct, and misses further points near the edges by about 2 meV.", "Each mass is that of one parabolic band with as many holes and the same conductivity or Seebeck coefficient.", "The values without an axis are for grains of all orientations side by side. In so low a symmetry the axes are the conductivity's principal ones, which are found anew at each doping and temperature.", "While one sign of carrier conducts, the coefficient depends on how the relaxation time changes with energy, and not on its length. The second set of values has scattering in proportion to the density of states, which in doped crystals missed measurements by more, nearly always falling short, and sometimes had the wrong sign.", "Doping only moves the Fermi level in the static crystal's bands, which is crude at 10²¹ per cm³. Phonon drag and polarons are left out, and whether the crystal can be so doped or so heated isn't calculated.", "The remaining notes are on the crystal's structure and ground state.", "The gap in r²SCAN is typically 20 to 30% too narrow, by our tests."], "caution": "Some of these results are doubtful; see the notes after them.", "values": {"net_doping_per_cm3": [1e+18, 1e+19, 1e+20, 1e+21], "seebeck_coefficient_microvolt_per_K": {"300 K": [749, 551, 354, 168], "600 K": [817, 618, 420, 223], "900 K": [848, 650, 451, 253]}, "seebeck_coefficient_with_scattering_by_density_of_states_microvolt_per_K": {"300 K": [678, 480, 286, 124], "600 K": [781, 583, 386, 196], "900 K": [823, 624, 426, 230]}, "seebeck_coefficient_by_axis_microvolt_per_K": {"best conducting": {"300 K": [732, 534, 338, 152], "600 K": [808, 610, 412, 225], "900 K": [844, 645, 447, 247]}, "second": {"300 K": [773, 575, 377, 183], "600 K": [822, 624, 425, 216], "900 K": [842, 644, 445, 247]}, "third": {"300 K": [740, 542, 346, 170], "600 K": [832, 634, 437, 244], "900 K": [884, 685, 487, 292]}}, "conductivity_over_relaxation_time_1e18_per_ohm_m_s": {"300 K": [0.0084, 0.084, 0.83, 7.7], "600 K": [0.0065, 0.065, 0.65, 6.2], "900 K": [0.0053, 0.053, 0.53, 5.0]}, "conductivity_over_relaxation_time_by_axis_1e18_per_ohm_m_s": {"best conducting": {"300 K": [0.013, 0.13, 1.2, 11], "600 K": [0.0088, 0.088, 0.87, 8.3], "900 K": [0.0069, 0.069, 0.69, 6.7]}, "second": {"300 K": [0.0098, 0.098, 0.98, 9.9], "600 K": [0.0086, 0.086, 0.86, 8.1], "900 K": [0.0069, 0.069, 0.69, 6.5]}, "third": {"300 K": [0.0028, 0.028, 0.27, 2.4], "600 K": [0.0022, 0.022, 0.22, 2.1], "900 K": [0.002, 0.02, 0.2, 2.0]}}, "fermi_level_below_the_valence_band_top_eV": {"300 K": [-0.16, -0.1, -0.04, 0.03], "600 K": [-0.38, -0.26, -0.14, -0.01], "900 K": [-0.62, -0.44, -0.26, -0.07]}, "conductivity_mass_in_electron_masses": {"300 K": [3.4, 3.4, 3.4, 3.7], "600 K": [4.3, 4.3, 4.3, 4.6], "900 K": [5.3, 5.3, 5.4, 5.6]}, "seebeck_mass_in_electron_masses": {"300 K": [7.2, 7.2, 7.3, 7.2], "600 K": [6.1, 6.1, 6.1, 5.9], "900 K": [5.2, 5.2, 5.2, 5.0]}, "highest_power_factor_over_relaxation_time_1e10_W_per_m_K2_s": {"300 K": 22, "600 K": 31, "900 K": 32}, "doping_at_that_power_factor_per_cm3": {"300 K": 1e+21, "600 K": 1e+21, "900 K": 1e+21}, "seebeck_coefficient_at_that_power_factor_microvolt_per_K": {"300 K": 168, "600 K": 223, "900 K": 253}, "gap_of_these_bands_eV": 5.45}, "structure": {"cell": {"a": 12.541, "b": 6.629, "c": 5.563, "beta": 110.55}, "sites": [["Ba", "4i", 0.2814, 0, 0.8352], ["Zr", "2a", 0, 0, 0], ["Zr", "4h", 0, 0.2618, 0.5], ["O", "4i", 0.0912, 0, 0.4027], ["O", "4i", 0.3992, 0, 0.5273], ["O", "8j", 0.0957, 0.2146, 0.8858]], "relaxed_in": "r²SCAN", "starting_structure": "a guess, made by putting other elements into a known structure and scaling its cell"}, "ground_state": {"method": "r²SCAN", "program": "dft", "energy_above_hull_meV_per_atom": 91, "magnetic_order": "none"}, "notes_on_the_results": {"notes": ["The bands are r²SCAN's, corrected by a fit to HSE06's own levels at 39 k-points. Near the edges the fit misses a point that is left out of it by about 5 meV, on average.", "The bands have a gap of 5.45 eV, against a gap of 4.40 eV in r²SCAN with spin–orbit coupling.", "Within 0.3 eV of their top, the valence bands have maxima at a point near k = (0.01, 0.46, 0) (2 valleys), at the zone-boundary point k = (0.5, 0.5, −0.5) (2 valleys, 0.08 eV lower), at a point near k = (0.67, 0.22, −0.46) (4 valleys, 0.26 eV lower), at the zone-boundary point k = (0.5, 0.5, 0) (2 valleys, 0.28 eV lower) and further off at other points. Here k is in the reciprocal axes of the conventional cell. Valleys with a barrier of under 15 meV between them count as one.", "The highest power factor is sought among the dopings of 10¹⁷ to 10²¹ per cm³ that give the coefficient the carriers' own sign, and leave the Fermi level within 0.5 eV of the gap. At 300, 600 and 900 K it is still rising at one of those limits."]}, "run_times": {"this_property": ["r²SCAN+SOC single point with band energies, 6 runs (13 atoms, 48 k-points): from 10 s (bands at 9 k-points) to 33 s (bands at 92 k-points) on 16 vCPUs (AMD EPYC), summing to 2.1 min.", "Gaussian-process model of a hybrid's correction to the bands, 3 runs: 2 s each on 4 vCPUs (Intel Xeon), summing to 6 s.", "HSE06+SOC single point with band energies, 2 runs (13 atoms, 24 k-points, light settings): 76 s (bands at 12 k-points) and 1.7 min (bands at 18 k-points) on 16 vCPUs (AMD EPYC).", "BoltzTraP2, band interpolation and Boltzmann transport (13 atoms, 13 bands, 287 irreducible k-points): 8 s on 4 vCPUs (Intel Xeon).", "BoltzTraP2, band interpolation and search for valleys (13 atoms, 13 bands, 287 irreducible k-points): 2 s on 4 vCPUs (Intel Xeon).", "Together these used 83 vCPU-minutes."]}}